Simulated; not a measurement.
{"formula": "La2Sn", "space_group": "Pnma", "property": "magnetic ground state among collinear orders", "method": {"name": "r²SCAN", "program": "dft", "known_error": "On metals with no moment on V to Ni or in an f shell in our tests, it told rightly whether a magnet has a net moment or is an antiferromagnet in 4 of 7, gave moments to 7 of 18 that have no magnetic order, and made weak magnets' moments several times too large. Its competing phases and elements may have used any of our builds. Put on one zero, their energies agreed within 0.13 meV per atom in nine of ten, but about one magnetic run in fifty ended in another state."}, "notes": ["The values leave out spin–orbit coupling."], "structure": {"cell": {"a": 7.149, "b": 5.088, "c": 10.76}, "sites": [["La", "4c", 0.0889, 0.25, 0.1988], ["La", "4c", 0.1721, 0.25, 0.5556], ["Sn", "4c", 0.1964, 0.25, 0.8741]], "relaxed_in": "r²SCAN", "starting_structure": "a calculated one from the Alexandria database"}, "values": {"magnetic_order": "none", "kind_of_order_is_decided_in_this_method": true, "net_moment_μB_per_formula_unit": 0.0}, "ground_state": {"method": "r²SCAN", "program": "dft", "energy_above_hull_meV_per_atom": 1}, "notes_on_the_results": {"notes": ["No lower state came from starting with parallel or opposed spins."]}}